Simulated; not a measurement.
{"formula": "BaZnMoF7", "space_group": "P2_1/c", "property": "effective masses", "method": {"name": "r²SCAN+U without spin–orbit coupling or phonons, as the bare bands' conductivity masses, averaged over each edge's carriers at 300 K", "program": "The DFT code and BoltzTraP2 26.3.1"}, "notes": ["A carrier's mass is the harmonic mean over directions.", "The distance to the next band is the least at one k-point, among the states within 0.1 eV of the edge.", "The moments are held in their order, which a real crystal may have lost at 300 K. Another order, even of nearly the same energy, can halve or double a heavy mass.", "Values are capped at 50 mₑ. A heavier mass is only rough, and the interpolation's noise can make it far too light.", "These masses can depend strongly on the U, and with the same U two codes differed by a quarter in one of our tests. Real carriers in such a crystal may hop as small polarons, which are left out.", "Coordinates of k are in the reciprocal axes of the conventional cell.", "The remaining notes are on the crystal's structure and ground state.", "The gap in r²SCAN+U may be too narrow, but a U on Mo or W can also open a gap in a crystal that is really a metal.", "r²SCAN+U can choose the wrong magnetic order, or give one to a crystal that really has none."], "caution": "Some of these results are doubtful; see the notes after them.", "values": {"electron_mass_mₑ": 0.61, "electron_masses_by_direction_mₑ": {"along b": 0.58, "at 2° from a": 0.59, "at 2° from the normal to the ab plane": 0.69}, "electron_density_of_states_mass_mₑ": 0.6, "effective_density_of_conduction_states_at_300_K_per_cm3": 1.2e+19, "conduction_bottom_at": "Γ", "distance_to_the_next_conduction_band_of_its_spin_eV": 0.48, "hole_mass_mₑ": "over 50", "hole_masses_by_direction_mₑ": {"along b": "over 50", "at 4° from a": "over 50", "at 4° from the normal to the ab plane": "over 50"}, "hole_density_of_states_mass_mₑ": 32, "effective_density_of_valence_states_at_300_K_per_cm3": 4.6e+21, "valence_top_at": "zone-boundary point k = (0.5, 0, 0)", "distance_to_the_next_valence_band_of_its_spin_eV": 0.0}, "structure": {"cell": {"a": 5.665, "b": 10.07, "c": 9.752, "beta": 92.71}, "sites": [["Ba", "4e", 0.2383, 0.1768, 0.0049], ["Zn", "4e", 0.1883, 0.6062, 0.8081], ["Mo", "4e", 0.3053, 0.6099, 0.1829], ["F", "4e", 0.0084, 0.7111, 0.2455], ["F", "4e", 0.0995, 0.5409, 0.6282], ["F", "4e", 0.133, 0.0626, 0.6216], ["F", "4e", 0.2418, 0.7, 0.9915], ["F", "4e", 0.3712, 0.0484, 0.3805], ["F", "4e", 0.3971, 0.538, 0.3723], ["F", "4e", 0.477, 0.7169, 0.7461]], "relaxed_in": "r²SCAN+U (U = 2.7 eV on Mo)", "starting_structure": "a calculated one from the Materials Project"}, "ground_state": {"method": "r²SCAN+U", "program": "dft", "energy_above_hull_meV_per_atom": 0, "magnetic_order": "antiferromagnetic", "kind_of_order_is_decided_in_this_method": false}, "notes_on_the_results": {"notes": ["Holes, whose edge lies at the zone-boundary point k = (0.5, 0, 0): 130 mₑ along b, 470 at 4° from a and 2500 at 4° from the normal to the ab plane, with a harmonic mean of 290. Their density-of-states mass, with all bands and valleys, is 32.1 mₑ. At the edge's own wavevector, the next band of its spin lies 0.03 eV lower. Among the states within 0.1 eV of the edge, that vertical distance falls to zero.", "The remaining notes are on the crystal's structure and ground state.", "The magnetic order is undecided, since the lowest states are too close to rank with confidence.", "The gap depends on the order: in r²SCAN+U and on the same k-points, another state, with a net moment of 1.5 μB per formula unit, has a gap that is 0.10 eV narrower."], "on_the_method": {"known_error": "We have no test on magnets or on bands as narrow as its holes', whose masses depend strongly on the functional and the U, and whose real carriers often hop as small polarons."}}, "run_times": {"this_property": ["r²SCAN+U single point with band energies, 5 runs (40 atoms, 72 k-points, spin-polarised): from 1.8 min (bands at 38 k-points) to 8.5 min (bands at 320 k-points) on 16 vCPUs (AMD EPYC), summing to 25 min.", "BoltzTraP2, band interpolation and Boltzmann transport (40 atoms, 14 bands, 257 irreducible k-points): 6 s on 4 vCPUs (AMD EPYC).", "Together these used 6.7 vCPU-hours."]}}